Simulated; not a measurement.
{"formula": "SrCuGe", "space_group": "Imm2", "property": "plasma frequency and Fermi velocity", "method": {"name": "r²SCAN", "program": "The DFT code and BoltzTraP2 26.3.1", "known_error": "In our tests on 28 metals, its plasma frequencies missed the measured ones by 13% in the median and were mostly too high, most of all in the magnets Fe and FeSn, at 1.7 and 2.6 times the measured."}, "notes": ["BoltzTraP2 interpolated the bands from 317 irreducible k-points. The sums over the Fermi surface are at 300 K, without spin–orbit coupling. The plasma frequency is Drude's, unscreened. All electrons are taken to have one mean free path λ, which isn't calculated. Correlations that make electrons heavier are left out."], "caution": "The crystal's structure or ground state is in some doubt; see the notes after the results.", "values": {"plasma_frequency_eV": 3.03, "rms_fermi_velocity_1e5_m_per_s": 4.96, "resistivity_times_mean_free_path_1e-16_ohm_m2": 30.1, "lowest_plasma_frequency_eV": 2.61, "highest_plasma_frequency_eV": 3.55, "resistivity_times_mean_free_path_along_best_axis_1e-16_ohm_m2": 18.4, "resistivity_times_mean_free_path_along_worst_axis_1e-16_ohm_m2": 50.5}, "structure": {"cell": {"a": 4.466, "b": 7.613, "c": 7.689}, "sites": [["Sr", "2a", 0, 0, 0], ["Sr", "2b", 0, 0.5, 0.064], ["Cu", "4d", 0, 0.2228, 0.3657], ["Ge", "4d", 0, 0.3005, 0.7007]], "relaxed_in": "r²SCAN", "starting_structure": "a calculated one from the Alexandria database"}, "ground_state": {"method": "r²SCAN", "program": "dft", "energy_above_hull_meV_per_atom": 70, "magnetic_order": "none"}, "notes_on_the_results": {"notes": ["The plasma frequency is 3.55 eV along b, 2.84 along a and 2.61 along c, with a root mean square of 3.03. On their own k-mesh, these sums have 0.31 states per eV and atom at the Fermi level.", "The resistivity times λ is 18.4 × 10⁻¹⁶ Ω m² along b, 39.1 along a and 50.5 along c, with a harmonic mean of 30.1.", "The remaining notes are on the crystal's structure and ground state.", "Another structure of this formula, one built by analogy with a form of SrCuSi, in space group P6_3/mmc, lies 53 meV per atom below the crystal."]}, "run_times": {"this_property": ["r²SCAN single point with band energies (6 atoms, 375 k-points, bands at 106 k-points): 37 s on 4 vCPUs (Intel Xeon).", "r²SCAN single point with band energies, 2 runs (6 atoms, 375 k-points): 22 s (bands at 320 k-points) and 25 s (bands at 317 k-points) on 16 vCPUs (Intel Xeon).", "BoltzTraP2, band interpolation and Boltzmann transport, 2 runs (6 atoms, 3 bands): 6 s (317 irreducible k-points) and 7 s (106 irreducible k-points) on 4 vCPUs (Intel Xeon).", "Together these used 16 vCPU-minutes."]}}